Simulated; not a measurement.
{"material": "amorphous SiO₂/largely crystalline HfO₂ with an oxide layer of 75% B and 25% P", "family": "dipole layers between amorphous silica and largely crystalline hafnia", "design": {"dopant": "P", "codopant": "B", "share": 75}, "added_cations_1e14_per_cm2": {"B": 5.44, "P": 1.81}, "method": "Learned potentials made this structure. NEP89 quenched the two films, and PET-MAD relaxed them, and then, with every mass set to 25 u, melted the middle of the stack at 5000 K, held it at 3200 K for 4.5 ps, cooled it to 1400 K in 9 ps and then to 100 K, and relaxed it. r²SCAN at 500 eV (PAW, Γ point, dipole correction) then relaxed it for up to 12 steps, towards 0.12 eV/Å. Atoms tagged 0 stayed where the potentials put them, and those tagged 2 moved as one body. The undoped stacks' and crystalline oxides' values were calculated beforehand in the DFT code, with the same PAW files. A threshold shift is the vacuum step of a blank, which is the same stack with a layer of HfO₂, less this stack's. In trials with P alone, no chain of bonds joined the silica to the hafnia in 3 of 16 cells. The shift of such a cell is that of two separate faces with the oxide between them, and not of a bonded gate stack.", "check_against_measurements": "This method missed its check: for six elements, differences between mean shifts were 0.32 V off, where 0.25 was allowed and predicting no change gives 0.44. That supports a large change's direction, and not its size. The other quantities are unchecked. No measured shift was compared for B. No measured shift was compared for P.", "limits": "There is no silicon channel, gate metal or fixed charge, and the layer was put at the interface by hand. The potentials have no explicit long-range electrostatics. PET-MAD's energies favour large dipoles more than r²SCAN's do, so it probably exaggerates differences between layers. The slab's free faces can set its gap. The melt's height is fixed by an assumed volume for each oxide, which the added thickness mostly repeats.", "note": "This is one small glass. Its step scatters from glass to glass by 0.6 to 1.2 V, depending on the layer, so only the mean of many is a prediction. A state's shares are as the DFT code divides it among the atoms, and another division would give other shares.", "zero_of_the_shifts": "The blank only adds HfO₂ to HfO₂, which should shift nothing, yet its vacuum step lies 0.26 ± 0.05 V from that of the stack with no layer, for an unknown cause. So the zero of these shifts is unsure by about that much, and those from the blank were mostly more negative than the measured ones.", "threshold_shift_of_all_cells_V": {"mean": -0.31, "standard_error": 0.099, "cells": 124, "mean_from_the_stack_with_no_layer": -0.061}, "r2SCAN": {"vacuum_step_hafnia_less_silica_eV": -0.418, "slab_gap_eV": 4.311, "highest_filled_state_shares": {"O": 0.95, "Si": 0.0, "Hf": 0.05, "B": 0.0, "P": 0.0}, "lowest_empty_state_shares": {"O": 0.41, "Si": 0.01, "Hf": 0.57, "B": 0.01, "P": 0.0}, "threshold_shift_V": -0.55, "largest_force_left_eV_per_angstrom": 0.059, "dopants": {"B": {"effective_coordination_number": 2.92, "oxygen_bond_angstrom": 1.37, "share_of_its_oxygens_on_Si": 0.27, "share_of_its_oxygens_on_Hf": 0.33}, "P": {"effective_coordination_number": 3.96, "oxygen_bond_angstrom": 1.548, "share_of_its_oxygens_on_Si": 0.12, "share_of_its_oxygens_on_Hf": 0.5}}, "Si_O_Si_bridges": 45, "oxygens_on_one_Si": 6, "O_O_bonds": 0}, "structure_from_the_learned_potentials": {"cell_angstrom": [10.5, 10.5, 29.0], "elements": "O O O Si O O Si O O Si Si Si O O Si Si O Si O Si O Si Si Si O O Si O Si O O O Si Si O O Si O O Si O O Si O O O O O O O O O O Si O Si Si O O Si O O O O O O O O Si O O O O Hf Hf O O O O O O O O Hf Hf O O Hf O O O Hf O O O O Hf Hf O O O O Hf O Hf O O O Hf O Hf Hf O O O O O Hf Hf Hf O O O Hf Hf O O Hf O Hf O O O Hf O Hf O O O O Hf O Hf O O O O O O B O B P P O B O O O B O O B B O O", "tags": "0110111100111100010000100000110111010111101111010000110011100111100010102121122122212112121111111122221112222122121112211221221112222211211222111111111111111111111111", "positions_angstrom": [[9.99, 1.163, 5.302], [6.525, 2.051, 10.166], [2.229, 2.181, 13.001], [6.334, 0.602, 7.091], [10.014, 8.554, 9.346], [7.518, 5.573, 12.448], [8.311, 4.238, 12.89], [1.157, 8.837, 11.243], [8.33, 4.993, 7.794], [7.31, 4.896, 9.058], [0.01, 1.597, 9.162], [4.347, 8.287, 9.814], [7.492, 10.276, 11.057], [0.316, 2.806, 10.181], [10.016, 8.405, 7.682], [2.273, 7.023, 6.912], [2.165, 5.665, 6.014], [7.706, 6.726, 11.374], [5.89, 4.426, 8.378], [10.462, 2.546, 6.091], [2.137, 4.033, 8.083], [7.879, 7.685, 5.868], [4.125, 5.377, 11.232], [8.198, 4.75, 6.177], [9.816, 9.944, 7.181], [5.176, 10.099, 6.539], [4.969, 8.501, 6.761], [7.59, 0.715, 6.073], [6.005, 2.896, 11.469], [7.164, 6.297, 9.89], [8.616, 7.689, 7.306], [5.418, 4.377, 11.074], [9.96, 4.141, 10.474], [10.109, 8.481, 11.003], [2.608, 6.528, 8.437], [8.378, 4.044, 9.992], [9.007, 10.452, 5.856], [4.79, 4.633, 14.664], [2.887, 4.767, 10.414], [7.489, 0.787, 9.804], [5.106, 9.346, 10.779], [3.49, 7.952, 6.317], [6.341, 9.421, 11.8], [9.286, 7.141, 11.315], [9.028, 1.116, 9.555], [4.744, 2.098, 12.076], [8.546, 9.016, 5.105], [9.745, 4.224, 12.077], [6.987, 0.029, 8.456], [0.841, 7.789, 6.961], [8.214, 6.169, 5.334], [1.482, 3.083, 5.73], [6.032, 10.058, 13.229], [3.47, 1.243, 12.59], [6.249, 7.796, 6.023], [5.566, 3.624, 6.979], [1.956, 5.189, 9.188], [6.887, 7.938, 12.01], [1.099, 0.432, 9.472], [2.477, 4.132, 6.498], [10.492, 2.224, 7.673], [7.258, 3.025, 12.495], [2.883, 0.3, 11.441], [2.946, 9.04, 9.488], [4.368, 6.875, 10.646], [5.664, 2.043, 7.291], [4.088, 3.887, 6.351], [4.992, 8.235, 8.35], [2.004, 9.958, 10.403], [6.736, 4.058, 5.93], [0.406, 5.3, 9.745], [9.41, 3.754, 5.747], [3.598, 0.373, 21.882], [8.716, 0.385, 19.698], [2.186, 5.63, 22.367], [4.473, 7.031, 17.92], [2.387, 9.206, 20.278], [8.806, 2.131, 23.846], [8.808, 9.127, 23.847], [10.189, 5.704, 19.455], [1.071, 0.38, 22.081], [6.322, 3.881, 22.082], [0.749, 9.131, 23.893], [6.553, 5.808, 18.344], [10.102, 0.379, 23.474], [1.293, 2.121, 15.188], [2.952, 8.564, 16.59], [2.187, 9.13, 22.367], [0.554, 0.59, 16.77], [8.807, 5.631, 23.849], [1.83, 7.436, 18.694], [8.964, 3.87, 19.743], [7.799, 2.209, 20.26], [0.5, 10.439, 14.39], [7.744, 5.583, 20.241], [8.633, 9.853, 14.739], [3.582, 7.584, 19.803], [7.778, 0.624, 16.094], [8.85, 7.374, 21.889], [3.557, 9.128, 23.84], [8.85, 0.375, 21.89], [0.748, 2.131, 23.894], [1.278, 9.228, 17.959], [7.805, 0.256, 17.97], [1.427, 5.444, 18.382], [6.323, 0.382, 22.081], [3.597, 3.877, 21.883], [1.069, 3.88, 22.079], [4.85, 7.38, 23.468], [2.634, 3.715, 18.246], [7.438, 9.131, 22.374], [2.185, 2.131, 22.366], [4.839, 9.12, 19.652], [5.996, 2.13, 23.895], [2.504, 5.517, 20.172], [10.152, 9.299, 19.228], [10.162, 1.984, 19.411], [4.85, 0.379, 23.467], [10.102, 3.879, 23.472], [1.34, 2.112, 18.351], [2.316, 2.111, 20.235], [1.072, 7.379, 22.08], [6.323, 7.381, 22.083], [3.908, 3.694, 19.841], [4.85, 3.88, 23.467], [5.997, 5.629, 23.895], [7.762, 7.339, 18.257], [9.122, 4.217, 16.325], [8.718, 2.268, 16.049], [7.437, 2.131, 22.373], [3.555, 2.128, 23.837], [3.557, 5.631, 23.838], [0.75, 5.629, 23.893], [10.102, 7.379, 23.472], [2.519, 0.41, 18.26], [8.995, 7.529, 19.73], [3.599, 7.376, 21.882], [4.89, 2.009, 19.596], [0.195, 3.826, 17.602], [8.847, 3.878, 21.89], [7.437, 5.631, 22.375], [5.996, 9.132, 23.894], [3.854, 0.318, 19.815], [10.189, 7.914, 14.4], [9.646, 9.392, 12.464], [6.205, 5.409, 16.387], [2.502, 6.043, 16.67], [7.958, 4.291, 18.009], [7.821, 9.136, 20.337], [5.228, 5.607, 15.504], [3.616, 5.38, 12.768], [10.246, 7.386, 15.778], [3.548, 7.172, 16.658], [9.877, 9.388, 14.0], [2.539, 4.004, 14.451], [2.011, 2.776, 14.203], [8.626, 4.303, 14.425], [0.086, 8.316, 16.677], [4.0, 0.521, 13.946], [0.764, 0.869, 15.464], [5.948, 0.631, 15.328], [4.509, 6.851, 15.457], [5.329, 0.237, 14.202], [3.627, 4.68, 13.935], [9.966, 6.109, 16.071], [5.129, 5.231, 19.596]]}, "structure_after_r2SCAN": {"cell_angstrom": [10.5, 10.5, 29.0], "elements": "O O O Si O O Si O O Si Si Si O O Si Si O Si O Si O Si Si Si O O Si O Si O O O Si Si O O Si O O Si O O Si O O O O O O O O O O Si O Si Si O O Si O O O O O O O O Si O O O O Hf Hf O O O O O O O O Hf Hf O O Hf O O O Hf O O O O Hf Hf O O O O Hf O Hf O O O Hf O Hf Hf O O O O O Hf Hf Hf O O O Hf Hf O O Hf O Hf O O O Hf O Hf O O O O Hf O Hf O O O O O O B O B P P O B O O O B O O B B O O", "tags": "0110111100111100010000100000110111010111101111010000110011100111100010102121122122212112121111111122221112222122121112211221221112222211211222111111111111111111111111", "positions_angstrom": [[9.99, 1.163, 5.302], [6.524, 2.12, 10.08], [2.275, 2.265, 12.886], [6.334, 0.602, 7.091], [10.001, 8.554, 9.332], [7.456, 5.575, 12.328], [8.267, 4.266, 12.797], [1.2, 8.739, 11.186], [8.33, 4.993, 7.794], [7.31, 4.896, 9.058], [-0.002, 1.588, 9.162], [4.339, 8.29, 9.805], [7.412, 10.402, 11.107], [0.314, 2.803, 10.171], [10.016, 8.405, 7.682], [2.273, 7.023, 6.912], [2.165, 5.665, 6.014], [7.718, 6.749, 11.303], [5.89, 4.426, 8.378], [10.462, 2.546, 6.091], [2.137, 4.033, 8.083], [7.879, 7.685, 5.868], [4.098, 5.39, 11.23], [8.198, 4.75, 6.177], [9.816, 9.944, 7.181], [5.176, 10.099, 6.539], [4.969, 8.501, 6.761], [7.59, 0.715, 6.073], [5.983, 2.888, 11.42], [7.157, 6.322, 9.829], [8.616, 7.689, 7.306], [5.362, 4.359, 11.067], [9.964, 4.145, 10.452], [10.141, 8.424, 10.972], [2.608, 6.528, 8.437], [8.379, 4.054, 9.983], [9.007, 10.452, 5.856], [4.776, 4.674, 14.624], [2.858, 4.774, 10.418], [7.467, 0.823, 9.796], [5.094, 9.344, 10.765], [3.49, 7.952, 6.317], [6.316, 9.443, 11.801], [9.32, 7.077, 11.266], [9.015, 1.12, 9.546], [4.78, 1.997, 12.0], [8.546, 9.016, 5.105], [9.734, 4.228, 12.05], [6.987, 0.029, 8.456], [0.841, 7.789, 6.961], [8.214, 6.169, 5.334], [1.482, 3.083, 5.73], [5.934, 9.963, 13.251], [3.459, 1.237, 12.54], [6.249, 7.796, 6.023], [5.566, 3.624, 6.979], [1.95, 5.192, 9.182], [6.964, 7.995, 11.932], [1.07, 0.406, 9.468], [2.477, 4.132, 6.498], [10.492, 2.224, 7.673], [7.241, 3.026, 12.442], [2.841, 0.274, 11.429], [2.951, 9.053, 9.441], [4.359, 6.876, 10.622], [5.664, 2.043, 7.291], [4.088, 3.887, 6.351], [4.992, 8.235, 8.35], [1.993, 9.927, 10.38], [6.736, 4.058, 5.93], [0.393, 5.3, 9.704], [9.41, 3.754, 5.747], [3.685, 0.463, 21.562], [8.814, 0.457, 19.43], [2.272, 5.72, 22.047], [4.626, 7.197, 17.569], [2.487, 9.303, 19.922], [8.893, 2.221, 23.526], [8.895, 9.217, 23.527], [10.253, 5.864, 19.149], [1.157, 0.47, 21.761], [6.408, 3.972, 21.762], [0.836, 9.221, 23.573], [6.612, 5.948, 18.083], [10.189, 0.47, 23.154], [1.258, 2.152, 15.04], [3.042, 8.688, 16.272], [2.274, 9.22, 22.047], [0.558, 0.59, 16.596], [8.894, 5.722, 23.529], [2.01, 7.494, 18.404], [9.06, 3.926, 19.433], [7.883, 2.303, 19.933], [0.517, 10.45, 14.224], [7.795, 5.677, 19.921], [8.652, 9.85, 14.606], [3.758, 7.628, 19.483], [7.796, 0.7, 15.882], [8.937, 7.464, 21.569], [3.643, 9.218, 23.52], [8.937, 0.466, 21.57], [0.835, 2.221, 23.574], [1.409, 9.307, 17.808], [7.86, 0.302, 17.716], [1.454, 5.555, 18.029], [6.409, 0.472, 21.761], [3.684, 3.967, 21.563], [1.156, 3.97, 21.759], [4.937, 7.47, 23.148], [2.652, 3.818, 17.897], [7.525, 9.221, 22.054], [2.272, 2.221, 22.046], [4.944, 9.216, 19.357], [6.083, 2.22, 23.575], [2.502, 5.554, 19.854], [10.244, 9.374, 19.0], [10.263, 1.986, 19.196], [4.936, 0.469, 23.147], [10.189, 3.97, 23.153], [1.409, 2.186, 18.106], [2.406, 2.24, 19.926], [1.158, 7.469, 21.76], [6.41, 7.472, 21.763], [3.933, 3.846, 19.512], [4.937, 3.97, 23.148], [6.084, 5.72, 23.576], [7.846, 7.431, 17.933], [9.139, 4.26, 16.157], [8.806, 2.316, 15.815], [7.524, 2.221, 22.053], [3.642, 2.218, 23.517], [3.644, 5.721, 23.518], [0.837, 5.719, 23.573], [10.189, 7.469, 23.152], [2.627, 0.521, 17.966], [9.07, 7.618, 19.427], [3.686, 7.466, 21.562], [4.936, 2.167, 19.244], [0.122, 3.86, 17.544], [8.934, 3.968, 21.57], [7.524, 5.721, 22.055], [6.083, 9.222, 23.574], [3.977, 0.426, 19.503], [10.248, 7.915, 14.281], [9.664, 9.376, 12.35], [6.366, 5.598, 16.096], [2.658, 6.157, 16.357], [7.942, 4.348, 17.76], [7.885, 9.218, 20.027], [5.328, 5.738, 15.275], [3.586, 5.444, 12.754], [10.393, 7.384, 15.66], [3.667, 7.315, 16.332], [9.903, 9.38, 13.892], [2.518, 4.039, 14.403], [2.01, 2.823, 14.098], [8.544, 4.448, 14.322], [0.186, 8.322, 16.55], [3.934, 0.528, 13.915], [0.758, 0.88, 15.302], [5.921, 0.733, 15.236], [4.638, 6.993, 15.132], [5.265, 0.244, 14.17], [3.605, 4.732, 13.918], [10.241, 6.072, 15.957], [5.086, 5.5, 19.342]]}, "run_times": ["melt and quench of 2 cells with the learned potential PET-MAD, 64 runs (166 atoms): 1,981 to 5,864 s each on 4 vCPUs (AMD EPYC, Intel Xeon).", "r²SCAN relaxation, 127 runs (166 atoms): 99 to 917 s each on 16 vCPUs (AMD EPYC, Intel Xeon).", "HSE06 single point, 4 runs (166 atoms): 399 to 1,049 s each on 16 vCPUs (AMD EPYC, Intel Xeon)."]}